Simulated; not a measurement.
{"formula": "Ba6Ag2Al", "space_group": "Immm", "property": "electric field gradients and quadrupole couplings", "method": {"name": "r²SCAN", "program": "dft", "known_error": "These runs use the DFT code's usual PAW data, as the ground state did."}, "notes": ["The gradients are for atoms at rest. Vzz is the tensor's principal value of largest size. A coupling is the size of eQVzz/h, for the isotope's tabulated quadrupole moment Q (Stone, IAEA, INDC(NDS)-0833, 2021). A site's number counts its element's sites in the structure's order.", "The gradients are those of the magnetic state, whose order, uneven filling of the orbitals or slight distortion can give a site a gradient or an asymmetry that the structure's symmetry forbids. Where it makes a site's atoms differ, the largest is given. An NQR line leaves out the hyperfine field of that order, which would split it.", "The remaining notes are on the crystal's structure and ground state.", "r²SCAN can give a metal moments that are too large, or that the real one lacks, and can choose the wrong order."], "caution": "Some of these results are doubtful; see the notes after them.", "structure": {"cell": {"a": 11.037, "b": 11.853, "c": 12.053}, "sites": [["Ba", "8l", 0, 0.323, 0.2466], ["Ba", "8m", 0.1899, 0, 0.1598], ["Ba", "8n", 0.2745, 0.3305, 0], ["Ag", "4g", 0, 0.1807, 0], ["Ag", "4i", 0, 0, 0.3823], ["Al", "2b", 0, 0.5, 0.5], ["Al", "2d", 0.5, 0, 0.5]], "relaxed_in": "r²SCAN", "starting_structure": "a guess, made by putting other elements into a known structure and scaling its cell"}, "values": {"sites": {"Ba1": {"Vzz_1e21_V_per_m2": 6.82, "asymmetry": 0.78, "isotope": "137Ba", "quadrupole_coupling_size_MHz": 38.9, "highest_NQR_line_MHz": 21.4}, "Ba2": {"Vzz_1e21_V_per_m2": 3.26, "asymmetry": 0.77, "isotope": "137Ba", "quadrupole_coupling_size_MHz": 18.6, "highest_NQR_line_MHz": 10.2}, "Ba3": {"Vzz_1e21_V_per_m2": -5.05, "asymmetry": 0.84, "isotope": "137Ba", "quadrupole_coupling_size_MHz": 28.8, "highest_NQR_line_MHz": 16.0}, "Ag1": {"Vzz_1e21_V_per_m2": 3.98, "asymmetry": 0.36}, "Ag2": {"Vzz_1e21_V_per_m2": 4.57, "asymmetry": 0.1}, "Al1": {"Vzz_1e21_V_per_m2": 1.34, "asymmetry": 0.45, "Vzz_axis": "along b", "isotope": "27Al", "quadrupole_coupling_size_MHz": 4.76, "highest_NQR_line_MHz": 1.38}, "Al2": {"Vzz_1e21_V_per_m2": 1.0, "asymmetry": 0.27, "Vzz_axis": "along b (towards a neighbouring Ag)", "isotope": "27Al", "quadrupole_coupling_size_MHz": 3.56, "highest_NQR_line_MHz": 1.05}}}, "ground_state": {"method": "r²SCAN", "program": "dft", "energy_above_hull_meV_per_atom": null, "magnetic_order": "ferromagnetic"}, "notes_on_the_results": {"notes": ["By Löwdin's projections in the DFT code, Al1's p orbital along the axis of Vzz holds 0.77 electrons, and the two across it 0.80 each on average; Al2's p orbital along the axis of Vzz holds 0.72 electrons, and the two across it 0.79 each on average. These counts move charge from anions to cations, so they compare only between sites with like neighbours, and to about 0.03 electron. In our tests an imbalance of under 0.2 electron followed the gradient poorly.", "At Ba1, Ba2, Ba3, Ag1 and Ag2, a coarser mesh of k-points may change the gradient by up to a quarter, or by 0.04 × 10²¹ V/m² where it is small.", "Where the asymmetry is near 1, Vzz's sign and axis say little.", "The remaining notes are on the crystal's structure and ground state.", "We don't give the energy above the hull, which is in doubt."]}, "run_times": {"this_property": ["r²SCAN single point with electric field gradients (18 atoms, 256 k-points, spin-polarised): 6.8 min on 16 vCPUs (Intel Xeon).", "r²SCAN single point with electric field gradients on a coarser k-mesh as a check (18 atoms, 108 k-points, spin-polarised): 2.8 min on 16 vCPUs (Intel Xeon).", "r²SCAN single point, 2 runs (18 atoms, 108 k-points, spin-polarised): 5.2 to 12 min each on 16 vCPUs (Intel Xeon).", "Together these used 7.1 vCPU-hours."]}}